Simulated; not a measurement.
{"formula": "LuMn2Ge2", "space_group": "I4/mmm", "property": "plasma frequency and Fermi velocity", "method": {"name": "r²SCAN", "program": "The DFT code and BoltzTraP2 26.3.1", "known_error": "In our tests on 28 metals, its plasma frequencies missed the measured ones by 13% in the median and were mostly too high, most of all in the magnets Fe and FeSn, at 1.7 and 2.6 times the measured."}, "notes": ["BoltzTraP2 interpolated the bands from 2378 irreducible k-points. The sums over the Fermi surface are at 300 K, without spin–orbit coupling, averaged over magnetic domains. The plasma frequency is Drude's, unscreened. All electrons are taken to have one mean free path λ, which isn't calculated. Correlations that make electrons heavier are left out.", "These are the figures of the magnetic order that is given, and can change much with that order.", "The remaining notes are on the crystal's structure and ground state.", "r²SCAN can give a metal moments that are too large, or that the real one lacks, and can choose the wrong order.", "r²SCAN's large moments on Mn made several metals' volumes over 5% too large in our tests."], "caution": "The crystal's structure or ground state is in some doubt; see the notes after the results.", "structure": {"cell": {"a": 3.974, "c": 10.921}, "sites": [["Lu", "2a", 0, 0, 0], ["Mn", "4d", 0, 0.5, 0.25], ["Ge", "4e", 0, 0, 0.3875]], "relaxed_in": "r²SCAN", "starting_structure": "a calculated one from the Materials Project"}, "values": {"plasma_frequency_eV": 2.47, "rms_fermi_velocity_1e5_m_per_s": 2.49, "resistivity_times_mean_free_path_1e-16_ohm_m2": 22.6, "lowest_plasma_frequency_eV": 2.24, "highest_plasma_frequency_eV": 2.58, "resistivity_times_mean_free_path_along_best_axis_1e-16_ohm_m2": 21.1, "resistivity_times_mean_free_path_along_worst_axis_1e-16_ohm_m2": 26.3}, "ground_state": {"method": "r²SCAN", "program": "dft", "energy_above_hull_meV_per_atom": 0, "magnetic_order": "antiferromagnetic"}, "notes_on_the_results": {"notes": ["The plasma frequency is 2.58 eV in the ab plane and 2.24 along c, with a root mean square of 2.47. On their own k-mesh, these sums have 0.65 states per eV and atom at the Fermi level.", "The resistivity times λ is 21.1 × 10⁻¹⁶ Ω m² in the ab plane and 26.3 along c, with a harmonic mean of 22.6.", "The remaining notes are on the crystal's structure and ground state.", "In its magnetic order, a distortion strains the crystal by up to 0.9% and shifts atoms by up to 0.02 Å, which is averaged out in the structure that is given."]}, "run_times": {"this_property": ["r²SCAN single point with band energies, 12 runs (10 atoms, 588 k-points, spin-polarised): from 18 s (bands at 134 k-points) to 41 s (bands at 476 k-points) on 16 vCPUs (AMD EPYC), summing to 6.7 min.", "BoltzTraP2, band interpolation and Boltzmann transport, 4 runs (10 atoms, 12 bands): from 4 s (134 irreducible k-points) to 30 s (2,378 irreducible k-points) on 4 vCPUs (AMD EPYC), summing to 45 s.", "Together these used 1.8 vCPU-hours."]}}